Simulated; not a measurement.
{"formula": "Cu2CdSiSe4", "space_group": "I-42m", "property": "phonon spectrum", "method": {"name": "harmonic phonons by finite displacements in r²SCAN", "program": "The DFT code for the forces and phonopy 4.13 for the interpolation, with our own scripts for the force constants and sums", "known_error": "In our tests of r²SCAN on insulators without moments, the highest optical frequency at Γ, without any longitudinal shift, was typically 1.3% from the measured one (91 crystals) and the entropy at 298 K 1.2% (62), with nine in ten within about 6 and 4%, but one soft polar mode was 30% too low."}, "notes": ["The force constants are from frozen waves at 4 distinct wavevectors, on a superlattice that is at least 11 Å across.", "The LO–TO splitting is from Born charges and ε∞ found by perturbation theory with r²SCAN.", "The optical frequencies at Γ are without the shift of the longitudinal modes.", "The sums over the modes are given whether or not the crystal survives to each temperature, and leave out anharmonicity and thermal expansion.", "An instability between the calculated wavevectors could be missed, as could a weak one to a uniform strain.", "The Debye temperature is that of a Debye spectrum with the same mean frequency, and can lie far from the usual one, which rests on the sound waves.", "The dispersion's lines are in the reciprocal axes of the conventional cell, and run from Γ up to the wave that doubles the primitive cell. A point with * is interpolated, which is least sure for the lowest branches, and can make a real mode imaginary. At ζ = 0 the longitudinal modes have their shift for that direction.", "Wavevectors q are in the reciprocal axes of the conventional cell.", "The remaining notes are on the crystal's structure and ground state.", "r²SCAN puts Cu's and Ag's filled d levels too high, so such a compound's gap is typically 0.6 to 1.1 eV too narrow, and can close."], "values": {"has_imaginary_modes": false, "highest_frequency_cm-1": 421, "optical_frequencies_at_gamma_cm-1": [47, 47, 66, 75, 98, 98, 141, 149, 149, 171, 177, 182, 182, 193, 193, 199, 201, 213, 375, 375, 406], "highest_longitudinal_frequency_at_gamma_cm-1": 421, "frequencies_at_zone_boundary_cm-1": {"q = (1/2, 1/2, 0)": [43, 46, 48, 49, 52, 64, 81, 84, 131, 138, 145, 152, 171, 171, 183, 183, 192, 193, 195, 196, 217, 381, 396, 418], "q = (1/2, 0, 1/2)": [43, 48, 61, 61, 63, 81, 86, 91, 116, 129, 141, 148, 162, 169, 183, 186, 190, 196, 200, 202, 214, 384, 390, 403], "q = (0, 0, 1)": [46, 46, 52, 52, 54, 61, 90, 90, 108, 123, 157, 157, 177, 177, 178, 186, 189, 192, 192, 192, 214, 386, 386, 420]}, "dispersion_cm-1": {"(ζ, 0, 0)": {"ζ = 0": [0, 0, 0, 47, 48, 66, 75, 98, 99, 141, 149, 158, 171, 177, 182, 185, 193, 196, 199, 201, 213, 375, 391, 406], "ζ = 1/4*": [31, 36, 49, 55, 57, 65, 79, 94, 97, 143, 147, 148, 169, 173, 177, 189, 192, 198, 200, 202, 213, 379, 392, 403], "ζ = 1/2*": [42, 53, 57, 59, 67, 81, 88, 90, 109, 134, 141, 148, 161, 169, 182, 186, 191, 199, 199, 200, 215, 384, 393, 401], "ζ = 3/4*": [46, 54, 55, 56, 59, 67, 88, 91, 114, 129, 147, 154, 166, 173, 182, 186, 192, 194, 195, 195, 215, 386, 389, 412], "ζ = 1": [46, 46, 52, 52, 54, 61, 90, 90, 108, 123, 157, 157, 177, 177, 178, 186, 189, 192, 192, 192, 214, 386, 386, 420]}, "(ζ, ζ, 0)": {"ζ = 0": [0, 0, 0, 47, 48, 66, 75, 98, 99, 141, 149, 158, 171, 177, 182, 185, 193, 196, 199, 201, 213, 375, 391, 406], "ζ = 1/8*": [20, 26, 43, 47, 52, 65, 77, 95, 99, 143, 149, 151, 172, 173, 180, 185, 193, 197, 201, 203, 213, 379, 390, 405], "ζ = 1/4*": [36, 46, 48, 53, 64, 77, 82, 83, 100, 141, 147, 148, 169, 174, 178, 182, 192, 198, 201, 203, 214, 386, 387, 406], "ζ = 3/8*": [44, 48, 49, 54, 56, 69, 79, 85, 117, 141, 146, 151, 167, 172, 181, 183, 192, 194, 198, 199, 216, 383, 393, 413], "ζ = 1/2": [43, 46, 48, 49, 52, 64, 81, 84, 131, 138, 145, 152, 171, 171, 183, 183, 192, 193, 195, 196, 217, 381, 396, 418]}, "(0, 0, ζ)": {"ζ = 0": [0, 0, 0, 47, 47, 66, 76, 98, 98, 147, 149, 149, 171, 177, 182, 182, 193, 193, 201, 202, 213, 375, 375, 421], "ζ = 1/4*": [17, 17, 30, 47, 47, 64, 76, 97, 97, 145, 151, 151, 172, 177, 182, 182, 193, 193, 199, 200, 214, 377, 377, 421], "ζ = 1/2*": [32, 32, 49, 49, 53, 60, 79, 95, 95, 141, 154, 154, 176, 178, 180, 180, 193, 193, 195, 197, 214, 381, 381, 421], "ζ = 3/4*": [42, 42, 51, 51, 56, 60, 92, 92, 95, 132, 156, 156, 178, 178, 178, 181, 193, 193, 193, 193, 214, 385, 385, 421], "ζ = 1": [46, 46, 52, 52, 54, 61, 90, 90, 108, 123, 157, 157, 177, 177, 178, 186, 189, 192, 192, 192, 214, 386, 386, 420]}}, "density_of_states": {"bin_width_cm-1": 25, "percent_of_modes": [0, 9, 15, 10, 3, 11, 10, 23, 6, 0, 0, 0, 0, 0, 0, 8, 4]}, "mean_frequency_cm-1": 164, "mean_frequency_by_element_cm-1": {"Cu": 115, "Cd": 95, "Si": 348, "Se": 159}, "debye_temperature_of_the_mean_frequency_K": 314, "widest_gap_cm-1": 157, "branch_groups": [{"branches": 20, "range_cm-1": [0, 204], "kinetic_energy_percent": {"Se": 53, "Cu": 30, "Cd": 15}}, {"branches": 1, "range_cm-1": [213, 218], "kinetic_energy_percent": {"Se": 95}}, {"branches": 3, "range_cm-1": [375, 421], "kinetic_energy_percent": {"Si": 84, "Se": 16}}], "zero_point_energy_meV_per_atom": 30.4, "vibrational_free_energy_meV_per_atom": {"50 K": 29, "100 K": 24, "200 K": 2, "298 K": -31, "600 K": -176, "1000 K": -426}, "vibrational_entropy_J_per_K_mol_atoms": {"50 K": 5.6, "100 K": 14.4, "200 K": 27.8, "298 K": 36.8, "600 K": 53.6, "1000 K": 66.2}, "isochoric_heat_capacity_J_per_K_mol_atoms": {"50 K": 9.0, "100 K": 16.4, "200 K": 21.7, "298 K": 23.3, "600 K": 24.5, "1000 K": 24.8}, "isochoric_specific_heat_at_298_K_J_per_g_K": 0.32, "mean_on_site_force_constant_N_per_m": {"Cu": 60, "Cd": 82, "Si": 219, "Se": 143}, "rms_displacement_along_one_axis_at_298_K_Å": {"Cu": 0.137, "Cd": 0.13, "Si": 0.092, "Se": 0.102}, "rms_displacement_along_one_axis_at_0_K_Å": {"Cu": 0.055, "Cd": 0.047, "Si": 0.048, "Se": 0.043}, "rms_displacement_by_axis_at_298_K_Å": {"Cu": {"c": 0.142, "perpendicular to c": 0.134}, "Cd": {"c": 0.14, "perpendicular to c": 0.125}, "Si": {"c": 0.091, "perpendicular to c": 0.092}, "Se": {"c": 0.102, "perpendicular to c": 0.102}}}, "structure": {"cell": {"a": 5.733, "c": 10.897}, "sites": [["Cu", "4d", 0, 0.5, 0.25], ["Cd", "2a", 0, 0, 0], ["Si", "2b", 0, 0, 0.5], ["Se", "8i", 0.2229, 0.2229, 0.3687]], "relaxed_in": "r²SCAN", "starting_structure": "a calculated one from the Alexandria database"}, "ground_state": {"method": "r²SCAN", "program": "dft", "energy_above_hull_meV_per_atom": 0, "magnetic_order": "none"}, "notes_on_the_results": {"notes": ["The zone's boundary is listed only where a wave doubles the cell. The softest mode there has 54% of its kinetic energy on Cu and 46% on Se, and moves the atoms mostly perpendicular to c. Cu moves furthest."]}, "run_times": {"this_property": ["r²SCAN single point (8 atoms, 288 k-points): 26 s on 4 vCPUs (AMD EPYC).", "r²SCAN single point, 34 runs: from 16 s (8 atoms, 288 k-points) to 54 s (16 atoms, 144 k-points) on 16 vCPUs (AMD EPYC), summing to 20 min.", "r²SCAN DFPT permittivity and Born charges with their ground state (8 atoms, 200 k-points, further k-points of its own for the field's response): 35 s on 16 vCPUs (AMD EPYC).", "phonopy, phonon spectrum and thermal properties from given force constants (8 atoms): 2 s on 4 vCPUs (AMD EPYC).", "phonopy, phonon density of states from given force constants (8 atoms): 2 s on 4 vCPUs (AMD EPYC).", "phonopy, phonon dispersion from given force constants (8 atoms): 2 s on 4 vCPUs (AMD EPYC).", "Together these used 5.5 vCPU-hours."]}}